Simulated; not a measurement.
{"formula": "ScCr2Te4", "space_group": "C2/m", "property": "magnetic ground state among collinear orders", "method": {"name": "r²SCAN+rVV10", "program": "dft", "known_error": "On metals of V to Ni other than oxides and halides in our tests, it told rightly whether a magnet has a net moment or is an antiferromagnet in 82 of 96, made strong magnets' net moments 14% too large on average, and gave moments to 13 of 22 that have no magnetic order. Its competing phases and elements may have used any of our builds. Put on one zero, their energies agreed within 0.13 meV per atom in nine of ten, but about one magnetic run in fifty ended in another state."}, "notes": ["The moments are spins alone, and a site's is that within a sphere whose radius is about 0.4 of its atom's shortest bond.", "A label such as Te1 counts that element's sites, in the structure's order.", "The values with spin–orbit coupling rest on a further run, with no atom moved and the spins started along c. All the others leave it out.", "The polarisation is averaged over about 0.1 eV.", "r²SCAN+rVV10 can give a metal moments that are too large, or that the real one lacks, and can choose the wrong order.", "r²SCAN puts the magnetic metals Cr, Fe and Co too low in energy beside many of their compounds, so this crystal's energy above the hull may be too high."], "caution": "Some of these results are doubtful; see the notes after them.", "values": {"magnetic_order": "ferromagnetic", "kind_of_order_is_decided_in_this_method": true, "net_moment_μB_per_formula_unit": 7.0, "magnetisation_T": 0.44, "site_moments_μB": {"Sc": 0.18, "Cr": 3.43, "Te1": -0.17, "Te2": -0.1}, "spin_polarisation_at_fermi_level_percent": 100, "whole_band_gap_of_the_insulating_spin_eV": 0.53, "with_spin_orbit": {"sizes_of_spin_moments_μB": {"Sc": 0.18, "Cr": 3.43, "Te": 0.13}, "net_spin_moment_μB_per_formula_unit": 7.02}, "without_it_on_the_same_k_points": {"sizes_of_spin_moments_μB": {"Sc": 0.18, "Cr": 3.43, "Te": 0.13}, "net_spin_moment_μB_per_formula_unit": 7.0}, "list_of_orders": [{"order": "parallel spins", "energy_meV_per_magnetic_atom": 0}, {"order": "spins opposed in none of the Cr–Cr pairs at 3.85 Å, none at 4.30 Å and half at 6.31 Å", "energy_meV_per_magnetic_atom": 22}, {"order": "spins opposed in none of the Cr–Cr pairs at 3.85 Å, none at 4.30 Å and all at 6.31 Å", "energy_meV_per_magnetic_atom": 42}, {"order": "spins opposed in none of the Cr–Cr pairs at 3.85 Å, all at 4.30 Å and all at 6.31 Å", "energy_meV_per_magnetic_atom": 48}, {"order": "spins opposed in all of the Cr–Cr pairs at 3.85 Å, none at 4.30 Å and all at 6.31 Å", "energy_meV_per_magnetic_atom": 71}]}, "structure": {"cell": {"a": 14.729, "b": 4.002, "c": 7.076, "beta": 118.27}, "sites": [["Sc", "2a", 0, 0, 0], ["Cr", "4i", 0.2568, 0, 0.275], ["Te", "4i", 0.1276, 0, 0.4601], ["Te", "4i", 0.3644, 0, 0.0311]], "relaxed_in": "r²SCAN+rVV10", "starting_structure": "a calculated one from the Alexandria database"}, "ground_state": {"method": "r²SCAN+rVV10", "program": "dft", "energy_above_hull_meV_per_atom": 31}, "notes_on_the_results": {"notes": ["By their coarse meshes of k-points, the list's energies can be several meV off.", "This is the lowest state found from 13 collinear starts. The list's distances and energies, per Cr, are from rougher runs with fewer k-points, on the structure relaxed from parallel spins. With the two compared states relaxed and with the full k-points, the best other state of short period (spins opposed in none of the pairs at 3.85 Å, none at 4.30 Å and all at 6.31 Å) lies 38 meV per Cr higher. An order that turns over less often, as with two layers up and two down, or unevenly, as with one spin in four, lies closer to parallel spins, at +22 meV per Cr with the full k-points, but isn't counted as the best other state. The list leaves out further states, from +87 up.", "It is a half-metal, with its gap in the minority spin."]}}